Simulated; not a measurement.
{"formula": "W3MnB4", "space_group": "Pmm2", "property": "surface energy and work function", "of": {"face": "(0 0 1)", "terminations": ["B, with W at 0.68 Å beneath it as cut", "B, with W at 0.74 Å, W at 2.50 Å, B at 3.23 Å, B at 4.25 Å and Mn at 4.81 Å beneath it as cut"]}, "method": {"name": "r²SCAN on a slab", "program": "dft", "known_error": "In our r²SCAN tests on four faces of Fe and Ni, work functions were 0.25 to 1.0 eV too low, and Fe's mean surface energy matched measurement; other magnets' are untested."}, "notes": ["The slab was started in the crystal's magnetic order, and no other was tried at the face.", "The surface stress is rough: in our test on one face of a metal, it went from 0.8 to 1.9 N/m with the mesh and the thickness.", "The moments are sizes, for each element's outermost atoms, however deep those lie. Each is within a sphere whose radius is about 0.4 of its atom's shortest bond, so a change in that bond at the face changes the value by that alone.", "The cut breaks 41.6 W–B (2.33 to 2.38 Å), 20.8 B–B (1.86 Å) and 20.8 W–W (2.90 Å) bonds per nm², for the two new faces together.", "The slab's two sides differ, so its energy and stress are their means, and any pair of numbers is in the order of the terminations.", "The slab is bare and stoichiometric. A learned potential (PET-OMat) chose its cut and starting positions, from which r²SCAN relaxed it, with its middle held. A reconstruction may have been missed, and no other thickness was tried.", "The values leave out spin–orbit coupling.", "The remaining notes are on the crystal's structure and ground state.", "r²SCAN can give a metal moments that are too large, or that the real one lacks, and can choose the wrong order."], "values": {"mean_surface_energy_J_per_m2": 2.59, "work_function_eV": [4.85, 4.55], "mean_tensile_surface_stress_averaged_over_directions_N_per_m": 4.2, "outer_atoms_move_out_from_slab_middle_A": [{"B": -0.3}, {"B": -0.23}], "moment_within_spheres_of_topmost_atoms_μB": [{"Mn": 2.38}, {"Mn": 2.56}], "their_moment_within_spheres_in_the_crystal_μB": [{"Mn": 2.52}, {"Mn": 2.52}]}, "structure": {"cell": {"a": 3.068, "b": 3.138, "c": 8.272}, "sites": [["W", "1a", 0, 0, 0], ["W", "1b", 0, 0.5, 0.4893], ["W", "1c", 0.5, 0, 0.7022], ["Mn", "1d", 0.5, 0.5, 0.2102], ["B", "1a", 0, 0, 0.2773], ["B", "1b", 0, 0.5, 0.7913], ["B", "1c", 0.5, 0, 0.4005], ["B", "1d", 0.5, 0.5, 0.9181]], "relaxed_in": "r²SCAN", "starting_structure": "a calculated one from the Materials Project", "slab": {"atoms": 16, "thickness_A": 16.5, "surface_cell": {"a": 3.07, "b": 3.14, "gamma": 90.0}}}, "ground_state": {"method": "r²SCAN", "program": "dft", "energy_above_hull_meV_per_atom": 5, "magnetic_order": "ferromagnetic"}, "run_times": {"this_property": ["The learned potential PET-OMat, first guess at the structure, which DFT may not use (8 atoms): 9 s on 4 vCPUs (AMD EPYC).", "The learned potential PET-OMat, screening and relaxations of candidate slabs, 3 runs (at most 96 atoms): from 24 s (1 face) to 2.3 min (12 faces) on 16 vCPUs, summing to 3.3 min.", "r²SCAN relaxation in a fixed cell (16 atoms, 144 k-points, spin-polarised, cell with vacuum, 5 steps): 54 s on 4 vCPUs (Intel Xeon 6975P-C).", "r²SCAN single point, 2 runs (spin-polarised): 97 s (16 atoms, 324 k-points, cell with vacuum) and 2.4 min (8 atoms, 2,592 k-points) on 4 vCPUs.", "r²SCAN relaxation in a fixed cell, 2 runs (32 atoms, 60 k-points, spin-polarised, cell with vacuum): 67 s (7 steps) and 71 s (6 steps) on 16 vCPUs (AMD EPYC).", "r²SCAN single point, 4 runs (spin-polarised): from 32 s (8 atoms, 2,646 k-points) to 70 s (32 atoms, 126 k-points, cell with vacuum) on 16 vCPUs, summing to 3.3 min.", "Together these used 2.7 vCPU-hours.", "These runs were for 3 cuts of its faces together."]}}